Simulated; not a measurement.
{"formula": "K3Y2PuSe6", "space_group": "C2/m", "property": "effective masses", "method": {"name": "r²SCAN+rVV10 without spin–orbit coupling or phonons, as the bare bands' conductivity masses, averaged over each edge's carriers at 300 K", "program": "The DFT code and BoltzTraP2 26.3.1"}, "notes": ["A carrier's mass is the harmonic mean over directions.", "The distance to the next band is the least at one k-point, among the states within 0.1 eV of the edge.", "A density-of-states mass is that of one band with both spins which would hold as many carriers.", "The moments are held in their order, which a real crystal may have lost at 300 K. Another order, even of nearly the same energy, can halve or double a heavy mass.", "Values are capped at 50 mₑ. A heavier mass is only rough, and the interpolation's noise can make it far too light.", "In reality an actinide's 5f bands are much changed by spin–orbit coupling and by correlation, which are left out, so the figures for any edge that is made of them are only a rough guide.", "Coordinates of k are in the reciprocal axes of the conventional cell.", "The remaining notes are on the crystal's structure and ground state.", "A partly filled 5f shell has several states in r²SCAN, and a calculation can end in one that is up to 0.1 eV per atom above the lowest, with another gap and another ranking of the magnetic orders.", "r²SCAN puts the filled 5f levels of plutonium too high and the empty ones too low, so the real gap may be much wider than r²SCAN's.", "With spin–orbit coupling a gap in r²SCAN+rVV10 is usually too narrow, so it needn't be nearer the real one than the gap without.", "r²SCAN+rVV10 can choose the wrong magnetic order, or give one to a crystal that really has none."], "caution": "Some of these results are doubtful; see the notes after them.", "structure": {"cell": {"a": 7.321, "b": 12.634, "c": 7.922, "beta": 107.92}, "sites": [["K", "2a", 0, 0, 0], ["K", "4g", 0, 0.3342, 0], ["Y", "4h", 0, 0.1667, 0.5], ["Pu", "2d", 0, 0.5, 0.5], ["Se", "4i", 0.2306, 0, 0.7087], ["Se", "8j", 0.239, 0.3309, 0.7087]], "relaxed_in": "r²SCAN+rVV10", "starting_structure": "a calculated one from the Alexandria database"}, "values": {"electron_mass_mₑ": 15, "electron_masses_by_direction_mₑ": {"along b": 6.3, "at 8° from a": 29, "at 8° from the normal to the ab plane": "over 50"}, "electron_density_of_states_mass_mₑ": 13, "effective_density_of_conduction_states_at_300_K_per_cm3": 1.2e+21, "conduction_bottom_at": "near k = (0.34, 0.53, −0.18)", "distance_to_the_next_conduction_band_of_its_spin_eV": 0.0, "distance_to_the_conduction_bottom_of_the_other_spin_eV": 0.61, "hole_mass_mₑ": "over 50", "hole_masses_by_direction_mₑ": {"at 8° from a": "over 50", "at 8° from the normal to the ab plane": "over 50", "along b": "over 50"}, "hole_density_of_states_mass_mₑ": 18, "effective_density_of_valence_states_at_300_K_per_cm3": 1.8e+21, "valence_top_at": "zone-boundary point k = (0.5, 0.5, 0)", "distance_to_the_next_valence_band_of_its_spin_eV": 0.03, "distance_to_the_valence_top_of_the_other_spin_eV": 0.96}, "ground_state": {"method": "r²SCAN+rVV10", "program": "dft", "energy_above_hull_meV_per_atom": 1, "magnetic_order": "ferromagnetic", "kind_of_order_is_decided_in_this_method": false}, "notes_on_the_results": {"notes": ["The conduction band comes within 0.02 eV of its bottom at the zone-boundary point k = (0.5, 0.5, 0) too.", "Electrons, whose edge lies at a point near k = (0.34, 0.53, −0.18): 6.29 mₑ along b, 28.7 at 8° from a and 140 at 8° from the normal to the ab plane, with a harmonic mean of 14.9. Their band comes within 0.02 eV of that edge at the zone-boundary point k = (0.5, 0.5, 0), where the gap counts as direct. Their density-of-states mass, that of one band with both spins which would hold as many carriers as all their valleys do, is 13.3 mₑ. At the edge's own wavevector, the next band of its spin lies 0.11 eV higher. Among the states within 0.1 eV of the edge, that vertical distance falls to zero. The other spin's edge lies about 0.61 eV higher.", "Holes, whose edge lies at the zone-boundary point k = (0.5, 0.5, 0): 65 mₑ at 8° from a, 200 at 8° from the normal to the ab plane and 210 along b, with a harmonic mean of 120. Their density-of-states mass, that of one band with both spins which would hold as many carriers as all their valleys do, is 17.5 mₑ. At the edge's own wavevector, the next band of its spin lies 0.25 eV lower. Among the states within 0.1 eV of the edge, that vertical distance falls to about 0.03 eV. The other spin's edge lies about 0.96 eV lower.", "HSE06 puts the conduction bottom at zone-boundary point k = (0, 1, 0), so the electrons' masses may differ from these.", "HSE06 puts the valence top at Γ, so the holes' masses may differ from these.", "The gap of these bands, 0.99 eV, is well under HSE06's, 2.28, so their edges may be other states than the real ones, or have other shapes.", "The remaining notes are on the crystal's structure and ground state.", "The ground state's moments on plutonium are the spins alone, without the orbital moments that spin–orbit coupling brings. The real moments on plutonium, and their order, may be quite different, or they may vanish.", "The magnetic order is undecided, since the lowest states are too close to rank with confidence. The spins lie 7.3 Å or more apart and hardly couple, so they would be paramagnetic at all but the lowest temperatures."], "on_the_method": {"known_error": "We have no test on magnets or on bands as narrow as its electrons' and holes', whose masses depend strongly on the functional, and whose real carriers often hop as small polarons."}}, "run_times": {"this_property": ["r²SCAN+rVV10 single point with band energies, 6 runs (12 atoms, 180 k-points, spin-polarised): from 54 s (bands at 92 k-points) to 3.8 min (bands at 320 k-points) on 16 vCPUs, summing to 15 min.", "BoltzTraP2, band interpolation and Boltzmann transport (12 atoms, 7 bands, 405 irreducible k-points): 7 s on 4 vCPUs (AMD EPYC).", "Together these used 4.1 vCPU-hours."]}}